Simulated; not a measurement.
{"formula": "BaPt4Sn2", "space_group": "I4/mcm", "property": "plasma frequency and Fermi velocity", "method": {"name": "r²SCAN", "program": "The DFT code and BoltzTraP2 26.3.1", "known_error": "In our tests on 28 metals, its plasma frequencies missed the measured ones by 13% in the median and were mostly too high, most of all in the magnets Fe and FeSn, at 1.7 and 2.6 times the measured."}, "notes": ["BoltzTraP2 interpolated the bands from 9126 irreducible k-points. The sums over the Fermi surface are at 300 K, without spin–orbit coupling. The plasma frequency is Drude's, unscreened. All electrons are taken to have one mean free path λ, which isn't calculated. Correlations that make electrons heavier are left out."], "values": {"plasma_frequency_eV": 4.11, "rms_fermi_velocity_1e5_m_per_s": 5.61, "resistivity_times_mean_free_path_1e-16_ohm_m2": 17.5, "lowest_plasma_frequency_eV": 3.54, "highest_plasma_frequency_eV": 5.07, "resistivity_times_mean_free_path_along_best_axis_1e-16_ohm_m2": 11.5, "resistivity_times_mean_free_path_along_worst_axis_1e-16_ohm_m2": 23.7}, "structure": {"cell": {"a": 8.403, "c": 8.382}, "sites": [["Ba", "4a", 0, 0, 0.25], ["Pt", "16l", 0.1479, 0.6479, 0.1629], ["Sn", "8h", 0.3518, 0.8518, 0]], "relaxed_in": "r²SCAN", "starting_structure": "a calculated one from the Alexandria database"}, "ground_state": {"method": "r²SCAN", "program": "dft", "energy_above_hull_meV_per_atom": 90, "magnetic_order": "none"}, "notes_on_the_results": {"notes": ["The plasma frequency is 3.54 eV in the ab plane and 5.07 along c, with a root mean square of 4.11. On their own k-mesh, these sums have 0.43 states per eV and atom at the Fermi level.", "The resistivity times λ is 23.7 × 10⁻¹⁶ Ω m² in the ab plane and 11.5 along c, with a harmonic mean of 17.5."]}, "run_times": {"this_property": ["r²SCAN single point with band energies, 26 runs (14 atoms, 192 k-points): from 13 s (bands at 36 k-points) to 1.7 min (bands at 779 k-points) on 16 vCPUs (Intel Xeon), summing to 29 min.", "BoltzTraP2, band interpolation and Boltzmann transport, 6 runs (14 atoms): from 5 s (7 bands, 36 irreducible k-points) to 91 s (7 bands, 3,114 irreducible k-points) on 4 vCPUs (Intel Xeon), summing to 2.1 min.", "BoltzTraP2, band interpolation and Boltzmann transport (14 atoms, 7 bands, 9,126 irreducible k-points): 6.2 min on 32 vCPUs (AMD EPYC).", "Together these used 11 vCPU-hours."]}}